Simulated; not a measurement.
{"formula": "Y2Co3AlGe4", "space_group": "P-4m2", "property": "magnetic ground state among collinear orders", "method": {"name": "r²SCAN", "program": "dft", "known_error": "On metals of V to Ni other than oxides and halides in our tests, it told rightly whether a magnet has a net moment or is an antiferromagnet in 82 of 96, made strong magnets' net moments 14% too large on average, and gave moments to 13 of 22 that have no magnetic order. Its competing phases and elements may have used any of our builds. Put on one zero, their energies agreed within 0.13 meV per atom in nine of ten, but about one magnetic run in fifty ended in another state."}, "notes": ["The moments are spins alone, and a site's is that within a sphere whose radius is about 0.4 of its atom's shortest bond.", "A label such as Co1 counts that element's sites, in the structure's order.", "Moments that are too large can reverse the polarisation's sign, as they do in iron.", "r²SCAN puts the magnetic metals Cr, Fe and Co too low in energy beside many of their compounds, so one that has been made can seem unstable, most of all where that element is among its competing phases.", "In our tests r²SCAN made most magnetic metals' net moments too large, a few by over half. A weak moment can be several times too large, and even a large one may not be real."], "caution": "Some of these results are doubtful; see the notes after them.", "structure": {"cell": {"a": 4.023, "c": 10.076}, "sites": [["Y", "2g", 0, 0.5, 0.266], ["Co", "1a", 0, 0, 0], ["Co", "2g", 0, 0.5, 0.619], ["Al", "1b", 0.5, 0.5, 0], ["Ge", "1c", 0.5, 0.5, 0.5], ["Ge", "1d", 0, 0, 0.5], ["Ge", "2g", 0, 0.5, 0.8467]], "relaxed_in": "r²SCAN", "starting_structure": "a calculated one from the Alexandria database"}, "values": {"magnetic_order": "ferromagnetic", "kind_of_order_is_decided_in_this_method": true, "net_moment_μB_per_formula_unit": 1.29, "magnetisation_T": 0.092, "site_moments_μB": {"Co1": 1.32, "Co2": 0.05}, "spin_polarisation_at_fermi_level_percent": -20, "list_of_orders": [{"order": "parallel spins", "energy_meV_per_magnetic_atom": 0}, {"order": "spins opposed in half of the Co1–Co1 pairs at 4.02 Å and none at 10.08 Å", "energy_meV_per_magnetic_atom": 5.5}, {"order": "spins opposed in none of the Co1–Co1 pairs at 4.02 Å and all at 10.08 Å", "energy_meV_per_magnetic_atom": 9.2}, {"order": "spins opposed in half of the Co1–Co1 pairs at 4.02 Å and all at 10.08 Å", "energy_meV_per_magnetic_atom": 22}, {"order": "spins opposed in all of the Co1–Co1 pairs at 4.02 Å and none at 10.08 Å", "energy_meV_per_magnetic_atom": 33}]}, "ground_state": {"method": "r²SCAN", "program": "dft", "energy_above_hull_meV_per_atom": 96}, "notes_on_the_results": {"notes": ["By their coarse meshes of k-points, the list's energies can be several meV off.", "The polarisation is averaged over about 0.1 eV, and is negative since it favours the minority spin.", "This is the lowest state found from eight collinear starts. The list's distances and energies, per magnetic atom, are from rougher runs with fewer k-points, on the structure relaxed from parallel spins. With the two compared states relaxed and with the full k-points, the best other state lies 13.4 meV per magnetic atom higher. The list leaves out further states, from +31 up. The atoms that count as magnetic here are 1/3 of the Co."]}}